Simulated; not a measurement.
{"material": "Fm-3m Al(110) on Pm-3m LaPb₃(110)", "family": "joints between two conductors", "design": {"substrate": "LaPb3", "film": "Al", "fit": 1}, "method": "One abrupt interface between two stoichiometric slabs in vacuum, at 0 K, with the film strained to the substrate. Indices are on the axes of each space group's standard setting. Each crystal was relaxed beforehand in r²SCAN+rVV10 in VASP. The learned potential PET-MAD ranked its faces and endings, and with D3 chose the arrangement, and but for magnetic metals and some other magnets set the film's thinning and inner displacements and each slab's far face, which DFT holds as they are. r²SCAN+rVV10 in our DFT code (PAW, 480 eV, dipole correction) relaxed up to 6 Å on each side of the interface, and the same atoms of each slab alone, for up to three pairs of endings. The values are those of the pair with the highest work of separation less the cost of its two cuts, which is the potential's less what the bare slabs gain in DFT.", "check_against_measurements": {"summary": "The works were compared with published values for 30 pairs. The 6 pairs of solid elements, whose values rest on estimated surface energies, were 0.27 J/m² off (root mean square), but the 24 of a metal on a carbide, nitride or boride, mostly measured as liquid drops and then raised by 28% (the median by which the solid metals' calculated surface energies exceed their liquids' measured surface tensions), were 1.3 J/m² too high on average, and their differences hardly beat predicting none (1.15 against 1.26 J/m²). The work functions of 41 faces, nearly all of elements, were 0.31 eV off, and 0.11 eV too low on average. Works between other compounds, and the distance, are unchecked. About a fifth of the library was added after this comparison: most of its magnets, ordered alloys and semimetals, every crystal of over 24 atoms, and those with Pr, Nd or a noble gas.", "properties": {"work of separation": {"bar": "missed, with an error in a change of 1.18 J/m², against a bar of 0.45 and 1.44 for predicting no change", "least_change_taken_as_resolved": "1.45 J/m²"}, "contact potential": {"bar": "missed, with an error in a change of 0.41 eV, against a bar of 0.30 and 0.82 for predicting no change", "least_change_taken_as_resolved": "0.45 eV"}}}, "warnings": ["Nothing tests how far the two crystals would react in time, or whether this interface could be grown. Other faces, endings or oxygen contents can give very different values."], "substrate": {"formula": "LaPb3", "space_group": "Pm-3m", "lattice_lengths_A": [4.921, 4.921, 4.921], "face": "(110)", "cells_in_the_ending": 1, "outer_planes_before_relaxing": "LaPb, Pb₂ at 1.7 Å", "on_the_relaxed_bare_face": "each element's outermost atom lies at a depth of 0.0 Å for Pb and 0.5 Å for La", "bare_work_function_eV": 3.31}, "film": {"formula": "Al", "space_group": "Fm-3m", "lattice_lengths_A": [3.978, 3.978, 3.978], "face": "(110)", "cells_in_the_ending": 1, "outer_planes_before_relaxing": "Al, Al at 1.4 Å, Al at 2.8 Å", "note": "The lattice lengths are the unstrained crystal's, and the bare levels the strained film's.", "bare_work_function_eV": 4.29}, "fit": "3 cells of Al(110) on 1 of LaPb₃(110), with [1-1-2] along [001], in 34.2 Å² and 43 atoms; the film is strained by +1.0% and +1.0% in the plane and −0.6% along its normal", "values": {"work_of_separation_J_per_m2": 1.53, "shortest_distance_across_A": 2.81, "contact_potential_eV": 0.97}, "standard_errors": {}, "definitions": {"work_of_separation_J_per_m2": "The energy to part the interface into two relaxed slabs, with the film still strained.", "shortest_distance_across_A": "The shortest distance between an atom of the substrate and one of the film.", "contact_potential_eV": "The film's work function less the substrate's, on the bare faces that join."}, "search": ["the learned potential PET-MAD, with D3's dispersion, relaxed 30 placings of 3 pairs of endings, and has a work of separation of 1.67 J/m² for this one", "LaPb₃ ends, before relaxing and in one cell of its face, in LaPb, Pb₂ at 1.7 Å"], "other_endings": ["in the same DFT with LaPb₃ ending in Pb, LaPb at 1.7 Å (the cut goes through a plane of Pb₂, and leaves it partly filled, with Pb), which ranks 0.31 J/m² behind: contact potential +0.36 eV and work of separation 1.22 J/m², with a bare work function of 3.92 eV for LaPb₃ and Al–Pb nearest across (its joined cell's furthest atom, of Pb, moved 0.48 Å)", "in the same DFT with LaPb₃ ending in Pb₂, LaPb at 1.7 Å, which ranks 0.33 J/m² behind: contact potential +0.29 eV and work of separation 1.20 J/m², with a bare work function of 4.00 eV for LaPb₃ and Al–Pb nearest across (its joined cell's furthest atom, of Pb, moved 0.28 Å)"], "bonding": "shortest distance across 2.81 Å (Al–Pb, the film's atom first); contacts within 1.17 times their covalent radii and 0.7 Å of both atoms' shortest: Al–Pb 5.8 per nm² at 2.81 Å, Al–La 14.6 per nm² at 3.29–3.49 Å", "structure": {"cell_A": [[4.921, 0.0, 0.0], [0.0, 6.959, 0.0], [0.0, 0.0, 38.4]], "symbols": "Pb Pb La Pb Pb Pb La Pb Pb Pb La Pb Pb Pb La Pb Al Al Al Al Al Al Al Al Al Al Al Al Al Al Al Al Al Al Al Al Al Al Al Al Al Al Al", "substrate_atoms": 16, "positions_from_the_learned_potential_A": [[2.46, 1.65, 6.56], [2.46, 5.31, 6.58], [4.92, 3.49, 8.34], [4.92, 0.0, 8.0], [2.46, 5.24, 9.96], [2.46, 1.73, 9.95], [0.0, 0.0, 11.71], [0.0, 3.48, 11.71], [2.46, 1.74, 13.45], [2.46, 5.22, 13.45], [4.92, 3.46, 15.09], [0.0, 6.94, 15.15], [2.48, 5.2, 16.9], [2.43, 1.72, 16.92], [4.92, 6.94, 18.61], [4.92, 3.47, 18.43], [2.47, 6.94, 31.84], [0.01, 6.94, 30.55], [0.83, 4.62, 29.08], [0.01, 6.94, 27.72], [2.47, 6.95, 26.3], [0.01, 6.95, 24.88], [2.47, 6.95, 23.5], [0.01, 6.95, 22.02], [2.47, 6.95, 20.75], [4.11, 2.3, 31.84], [1.65, 2.3, 30.55], [2.47, 6.94, 29.08], [1.65, 2.31, 27.72], [4.11, 2.31, 26.3], [1.65, 2.3, 24.89], [4.11, 2.3, 23.55], [1.61, 2.31, 22.09], [4.04, 2.27, 20.83], [0.83, 4.62, 31.84], [3.29, 4.62, 30.55], [4.11, 2.31, 29.08], [3.29, 4.62, 27.72], [0.83, 4.63, 26.3], [3.29, 4.63, 24.89], [0.83, 4.63, 23.55], [3.33, 4.63, 22.09], [0.9, 4.65, 20.83]], "relaxed_positions_A": [[2.46, 1.65, 6.56], [2.46, 5.31, 6.58], [4.92, 3.49, 8.34], [4.92, 0.0, 8.0], [2.46, 5.24, 9.96], [2.46, 1.73, 9.95], [0.0, 0.0, 11.71], [0.0, 3.48, 11.71], [2.46, 1.74, 13.45], [2.46, 5.22, 13.45], [4.92, 3.48, 15.15], [0.0, 6.96, 15.16], [2.49, 5.23, 16.91], [2.44, 1.72, 16.91], [4.93, 6.95, 18.62], [4.92, 3.47, 18.49], [2.46, 6.94, 31.91], [0.0, 6.94, 30.62], [0.83, 4.62, 29.15], [0.01, 6.94, 27.8], [2.47, 6.94, 26.37], [0.01, 6.94, 24.95], [2.47, 6.94, 23.56], [0.01, 6.95, 22.12], [2.47, 6.95, 20.82], [4.1, 2.3, 31.91], [1.64, 2.3, 30.62], [2.47, 6.94, 29.15], [1.65, 2.3, 27.8], [4.11, 2.3, 26.37], [1.65, 2.3, 24.94], [4.1, 2.3, 23.59], [1.61, 2.31, 22.16], [4.04, 2.27, 20.88], [0.82, 4.62, 31.91], [3.28, 4.62, 30.62], [4.11, 2.3, 29.15], [3.29, 4.62, 27.8], [0.83, 4.62, 26.37], [3.28, 4.63, 24.94], [0.83, 4.63, 23.59], [3.32, 4.62, 22.16], [0.9, 4.66, 20.88]], "largest_force_eV_per_A": 0.023}, "run_times": ["structure search with the learned potential PET-MAD and D3 (43 atoms): 94 s on 16 vCPUs (AMD EPYC).", "r²SCAN+rVV10 relaxation of a slab in our DFT code, 7 runs (16 to 43 atoms): 24 to 56 s each on 16 vCPUs (AMD EPYC, Intel Xeon).", "r²SCAN+rVV10 single point of a slab in our DFT code, 7 runs (16 to 43 atoms): 24 to 67 s each on 16 vCPUs (AMD EPYC, Intel Xeon)."]}